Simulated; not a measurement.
{"formula": "Ba2Sr6PdAu", "space_group": "Fm-3m", "property": "relaxed structure and formation energy", "method": {"name": "r²SCAN", "program": "dft", "known_error": "On alloys and other crystals with few anions or none in our tests, it missed measured formation enthalpies by 0.05 eV per atom and volumes by 1.5% on average. Its competing phases and elements may have used any of our builds. Put on one zero, their energies agreed within 0.13 meV per atom in nine of ten, but about one magnetic run in fifty ended in another state."}, "notes": ["A learned potential took the relaxation's first steps, and DFT finished it. No distortion of lower symmetry was looked for, except any that an order of spins or orbitals brings, so the crystal may be unstable against one.", "The values with spin–orbit coupling rest on a further run, with no atom moved. All the others leave it out.", "The hull is built from a list of measured and predicted phases of these elements, in the same method. Most of those were relaxed by a learned potential and then loosely by DFT, which in a few left the potential's cell as it was.", "In our tests the cohesive energies of 22 transition metals missed by 0.4 eV per atom on average, and a compound carries its elements' errors in proportion.", "The states at the Fermi level are averaged over about 0.1 eV.", "Our list of phases has no other structure of this formula, so none was compared."], "structure": {"cell": {"a": 12.409}, "sites": [["Ba", "8c", 0.25, 0.25, 0.25], ["Sr", "24e", 0.2469, 0, 0], ["Pd", "4a", 0, 0, 0], ["Au", "4b", 0.5, 0.5, 0.5]], "relaxed_in": "r²SCAN", "before_relaxation": {"source": "a calculated one from the Alexandria database", "space_group": "Fm-3m", "cell": {"a": 12.416}, "sites": [["Ba", "8c", 0.25, 0.25, 0.25], ["Sr", "24e", 0.2465, 0, 0], ["Pd", "4a", 0, 0, 0], ["Au", "4b", 0.5, 0.5, 0.5]]}}, "values": {"formation_energy_eV_per_atom": -0.318, "energy_above_hull_meV_per_atom": 13, "cohesive_energy_eV_per_atom": 2.55, "band_gap_eV": 0.0, "states_at_fermi_level_per_eV_per_atom": 0.66, "unenhanced_sommerfeld_coefficient_mJ_per_K2_per_mol_of_atoms": 1.54, "density_g_per_cm3": 3.84, "volume_Å3_per_atom": 47.78, "magnetic_order": "none", "formation_energy_with_spin_orbit_eV_per_atom": -0.316, "band_gap_with_spin_orbit_eV": 0.0, "states_at_fermi_level_with_spin_orbit_per_eV_per_atom": 0.7, "dimensions_of_bonding": 3, "is_polar": false, "nearest_neighbours_Å": {"Sr–Pd": 3.06, "Sr–Au": 3.14, "Ba–Sr": 4.39}, "neighbours": {"Ba": "12 Sr at 4.39 Å [cuboctahedron]", "Sr": "1 Pd at 3.06 Å, 1 Au at 3.14 Å (Pd–Sr–Au 180°), 8 Sr (4 at 4.33 and 4 at 4.44 Å) and 4 Ba at 4.39 Å", "Pd": "6 Sr at 3.06 Å [octahedron]", "Au": "6 Sr at 3.14 Å [octahedron]"}, "lowest_mixture_of_other_formulas": [{"formula": "Sr5Au2", "space_group": "C2/c", "share_of_atoms": 0.35, "formation_energy_eV_per_atom": -0.513, "structure_is_by_analogy": true}, {"formula": "Sr6Pd", "space_group": "Pnma", "share_of_atoms": 0.33, "formation_energy_eV_per_atom": -0.217, "structure_is_from": "Alexandria"}, {"formula": "Ba2SrPd", "space_group": "Immm", "share_of_atoms": 0.212, "formation_energy_eV_per_atom": -0.367, "structure_is_from": "Alexandria"}, {"formula": "Ba13Sr2", "space_group": "P-1", "share_of_atoms": 0.109, "formation_energy_eV_per_atom": -0.022, "structure_is_from": "Alexandria"}], "energy_above_that_mixture_meV_per_atom": 13}, "notes_on_the_results": {"notes": ["The formation energy is relative to bcc Ba, fcc Sr (ferromagnetic in r²SCAN, unlike the real metal; the moments lower that metal by about 8 meV per Sr atom), fcc Pd (ferromagnetic in r²SCAN, unlike the real metal; the moments lower that metal by about 10 meV per Pd atom) and fcc Au.", "No lower state came from starting with parallel or opposed spins. The first, coarse run had moments, which died in the relaxation."]}, "run_times": {"relaxation_and_ground_state": ["The learned potential PET-MAD, first guess at the structure, which DFT may not use (10 atoms): 13 s on 4 vCPUs (AMD EPYC).", "r²SCAN single point, 5 runs (10 atoms): from 5 s (4×4×4 k-mesh, light settings) to 26 s (4×4×4 k-mesh, spin-polarised, light settings) on 4 vCPUs (AMD EPYC), summing to 83 s.", "r²SCAN single point (20 atoms, 32 k-points, spin-polarised, light settings): 24 s on 16 vCPUs (AMD EPYC).", "r²SCAN relaxation, 3 runs (10 atoms): from 9 s (6×6×6 k-mesh, 2 steps) to 23 s (5×5×5 k-mesh, spin-polarised, 4 steps) on 16 vCPUs (AMD EPYC), summing to 53 s.", "r²SCAN single point with band energies (10 atoms, 5×5×5 k-mesh, bands at 32 k-points): 23 s on 4 vCPUs (AMD EPYC).", "r²SCAN single point with density of states (10 atoms, 4×4×4 k-mesh, 8×8×8 k-mesh for the density of states): 27 s on 4 vCPUs (AMD EPYC).", "r²SCAN+SOC single point with density of states (10 atoms, 4×4×4 k-mesh, 8×8×8 k-mesh for the density of states): 21 s on 16 vCPUs (AMD EPYC).", "Together these used 36 vCPU-minutes."]}}